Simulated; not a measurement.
{"formula": "Cs(BF4)2", "space_group": "C2/m", "property": "electric field gradients and quadrupole couplings", "method": {"name": "r²SCAN", "program": "dft", "known_error": "In our tests on 74 crystals, none a known magnet or with a U, 83 quadrupole couplings lay typically 10% from the measured ones, but small ones can be far off, and in four salts with nearly degenerate d orbitals Fe's Mössbauer splittings were mostly 1.6 to 3 times too large."}, "notes": ["The gradients are for atoms at rest. Vzz is the tensor's principal value of largest size. A coupling is the size of eQVzz/h, for the isotope's tabulated quadrupole moment Q (Stone, IAEA, INDC(NDS)-0833, 2021). A site's number counts its element's sites in the structure's order.", "The gradients are those of the magnetic state, whose order, uneven filling of the orbitals or slight distortion can give a site a gradient or an asymmetry that the structure's symmetry forbids. Where it makes a site's atoms differ, the largest is given. An NQR line leaves out the hyperfine field of that order, which would split it.", "The remaining notes are on the crystal's structure and ground state.", "Where the moments lie on non-metals, the gap in r²SCAN can be far narrower than a hybrid functional's.", "r²SCAN can choose the wrong magnetic order, or give one to a crystal that really has none."], "caution": "Some of these results are doubtful; see the notes after them.", "values": {"sites": {"Cs": {"Vzz_1e21_V_per_m2": -2.6, "asymmetry": 0.67, "isotope": "133Cs", "quadrupole_coupling_size_MHz": 0.216, "highest_NQR_line_MHz": 0.044}, "B": {"Vzz_1e21_V_per_m2": 1.18, "asymmetry": 0.08, "Vzz_axis": "towards a neighbouring F", "isotope": "11B", "quadrupole_coupling_size_MHz": 1.16, "highest_NQR_line_MHz": 0.578}, "F1": {"Vzz_1e21_V_per_m2": 13.7, "asymmetry": 0.54}, "F2": {"Vzz_1e21_V_per_m2": -18.3, "asymmetry": 0.93}, "F3": {"Vzz_1e21_V_per_m2": 14.5, "asymmetry": 0.11}}}, "structure": {"cell": {"a": 8.592, "b": 6.88, "c": 7.326, "beta": 123.37}, "sites": [["Cs", "2a", 0, 0, 0], ["B", "4i", 0.2524, 0, 0.7129], ["F", "4i", 0.2134, 0, 0.5043], ["F", "4i", 0.4638, 0, 0.8435], ["F", "8j", 0.199, 0.1656, 0.7675]], "relaxed_in": "r²SCAN", "starting_structure": "a calculated one from the Alexandria database"}, "ground_state": {"method": "r²SCAN", "program": "dft", "energy_above_hull_meV_per_atom": 38, "magnetic_order": "ferromagnetic", "kind_of_order_is_decided_in_this_method": false}, "notes_on_the_results": {"notes": ["By Löwdin's projections, B's p orbital along the axis of Vzz holds 0.49 electrons, and the two across it 0.52 each on average. These counts move charge from anions to cations, so they compare only between sites with like neighbours, and to about 0.03 electron. In our tests an imbalance of under 0.2 electron followed the gradient poorly.", "Where the asymmetry is near 1, Vzz's sign and axis say little.", "The remaining notes are on the crystal's structure and ground state.", "The magnetic order is undecided, since the lowest states are too close to rank with confidence."]}, "run_times": {"this_property": ["r²SCAN single point with electric field gradients (11 atoms, 252 k-points, spin-polarised): 14 s on 16 vCPUs (Intel Xeon).", "r²SCAN single point (11 atoms, 252 k-points, spin-polarised): 19 s on 16 vCPUs (Intel Xeon).", "Together these used 8.8 vCPU-minutes."]}}